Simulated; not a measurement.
{"formula": "ZrGeSe3S", "space_group": "Cmc2_1", "property": "Seebeck coefficient against doping and temperature", "of": {"carriers": "electrons"}, "method": {"name": "Boltzmann equation at a constant relaxation time, on r²SCAN's bands with spin–orbit coupling and without rVV10", "program": "The DFT code and BoltzTraP2 26.3.1", "known_error": "In our tests on 18 doped crystals with gaps under 1 eV in r²SCAN, it missed 76 measured coefficients by 24 μV/K in the median, and nine in ten by under 100. Our checks add no k-points between the lines that a note describes, so a value can occasionally be off by several times what they show, above all where many bands cross near an edge, as in a supercell."}, "notes": ["Each mass is that of one parabolic band with as many electrons and the same conductivity or Seebeck coefficient. Those are of the electrons alone, and count the undoped crystal's own among them.", "The values without an axis are for grains of all orientations side by side.", "While one sign of carrier conducts, the coefficient depends on how the relaxation time changes with energy, and not on its length. The second set of values has scattering in proportion to the density of states, which in doped crystals missed measurements by more, nearly always falling short, and sometimes had the wrong sign.", "The highest power factor is sought among the dopings of 10¹⁷ to 10²¹ per cm³ that give the coefficient the carriers' own sign, and leave the Fermi level within 0.5 eV of the gap.", "Doping only moves the Fermi level in the static crystal's bands, which is crude at 10²¹ per cm³. Phonon drag and polarons are left out, and whether the crystal can be so doped or so heated isn't calculated."], "caution": "Some of these results are doubtful; see the notes after them.", "values": {"net_doping_per_cm3": [1e+18, 1e+19, 1e+20, 1e+21], "seebeck_coefficient_microvolt_per_K": {"300 K": [-534, -340, -169, -47], "600 K": [-641, -444, -252, -82], "900 K": [-401, -485, -294, -107]}, "seebeck_coefficient_with_scattering_by_density_of_states_microvolt_per_K": {"300 K": [-448, -254, -90, -35], "600 K": [-564, -369, -186, -72], "900 K": [-38, -422, -247, -94]}, "seebeck_coefficient_by_axis_microvolt_per_K": {"a": {"300 K": [-549, -354, -184, -55], "600 K": [-659, -461, -268, -91], "900 K": [-585, -502, -306, -114]}, "b": {"300 K": [-505, -309, -133, 0], "600 K": [-589, -392, -198, -20], "900 K": [-242, -425, -236, -47]}, "c": {"300 K": [-513, -318, -142, 6], "600 K": [-594, -398, -204, -22], "900 K": [194, -411, -245, -69]}}, "conductivity_over_relaxation_time_1e18_per_ohm_m_s": {"300 K": [0.042, 0.42, 3.9, 27], "600 K": [0.034, 0.33, 3.2, 25], "900 K": [0.044, 0.29, 2.8, 23]}, "conductivity_over_relaxation_time_by_axis_1e18_per_ohm_m_s": {"a": {"300 K": [0.082, 0.82, 7.9, 69], "600 K": [0.075, 0.75, 7.3, 65], "900 K": [0.09, 0.68, 6.7, 60]}, "b": {"300 K": [0.027, 0.26, 2.1, 6.5], "600 K": [0.015, 0.15, 1.3, 5.6], "900 K": [0.017, 0.1, 0.92, 4.7]}, "c": {"300 K": [0.018, 0.17, 1.5, 4.9], "600 K": [0.011, 0.11, 0.95, 4.1], "900 K": [0.023, 0.074, 0.67, 3.6]}}, "undoped_seebeck_coefficient_microvolt_per_K": {"600 K": 54, "900 K": 36}, "undoped_seebeck_coefficient_with_scattering_by_density_of_states_microvolt_per_K": {"600 K": 505, "900 K": 345}, "undoped_seebeck_coefficient_by_axis_microvolt_per_K": {"a": {"600 K": -498, "900 K": -350}, "b": {"600 K": 196, "900 K": 203}, "c": {"600 K": 650, "900 K": 493}}, "undoped_conductivity_over_relaxation_time_1e18_per_ohm_m_s": {"600 K": 0.0011, "900 K": 0.035}, "undoped_conductivity_over_relaxation_time_by_axis_1e18_per_ohm_m_s": {"a": {"600 K": 0.0015, "900 K": 0.051}, "b": {"600 K": 0.00062, "900 K": 0.017}, "c": {"600 K": 0.0013, "900 K": 0.037}}, "undoped_carriers_of_each_sign_per_cm3": {"600 K": 1.5e+16, "900 K": 5.3e+17}, "fermi_level_above_the_conduction_band_bottom_eV": {"300 K": [-0.09, -0.03, 0.05, 0.19], "600 K": [-0.25, -0.13, -0.01, 0.18], "900 K": [-0.42, -0.26, -0.07, 0.17]}, "conductivity_mass_in_electron_masses": {"300 K": [0.66, 0.67, 0.73, 1.1], "600 K": [0.84, 0.84, 0.88, 1.1], "900 K": [0.99, 0.99, 1.0, 1.2]}, "seebeck_mass_in_electron_masses": {"300 K": [1.4, 1.4, 1.6, 1.6], "600 K": [1.6, 1.6, 1.6, 1.4], "900 K": [1.5, 1.5, 1.5, 1.3]}, "highest_power_factor_over_relaxation_time_1e10_W_per_m_K2_s": {"300 K": 12, "600 K": 25, "900 K": 33}, "doping_at_that_power_factor_per_cm3": {"300 K": 2e+20, "600 K": 3e+20, "900 K": 4e+20}, "seebeck_coefficient_at_that_power_factor_microvolt_per_K": {"300 K": -126, "600 K": -164, "900 K": -177}, "gap_of_these_bands_eV": 0.88}, "structure": {"cell": {"a": 3.7, "b": 14.892, "c": 10.46}, "sites": [["Zr", "4a", 0, 0.1506, 0], ["Ge", "4a", 0, 0.2769, 0.2042], ["Se", "4a", 0, 0.1158, 0.7324], ["Se", "4a", 0, 0.2228, 0.4255], ["Se", "4a", 0, 0.4842, 0.4804], ["S", "4a", 0, 0.4042, 0.6603]], "relaxed_in": "r²SCAN+rVV10", "starting_structure": "a calculated one from the Open Quantum Materials Database"}, "ground_state": {"method": "r²SCAN+rVV10", "program": "dft", "energy_above_hull_meV_per_atom": 52, "magnetic_order": "none"}, "notes_on_the_results": {"notes": ["The undoped crystal's own electrons and holes change the coefficient by 10 μV/K or more up to 10¹⁸ per cm³ at 900 K, and the second set's often at heavier doping and lower temperature too. Those values hang on the gap, and on giving electrons and holes the same relaxation time. r²SCAN usually makes a gap too narrow. HSE06 gives these bands a gap of 1.24 eV.", "The bands have a gap of 0.88 eV, against a gap of 0.90 eV without spin–orbit coupling.", "Within 0.3 eV of their bottom, the conduction bands have minima at the zone-boundary point k = (0, 0, 0.5) (one valley, shared by 2 bands) and at the zone-boundary point k = (0, 1, 0) (one valley, 0.04 eV higher). Here k is in the reciprocal axes of the conventional cell. Valleys with a barrier of under 15 meV between them count as one. Where two bands cross, the interpolation can make the crossing look like a valley.", "The sums count the calculated bands' states within 1.2 eV of the band edges, with BoltzTraP2's limit on the Fermi function's argument (fd._FD_XMAX) set to 60. For the second set, our script finds the mean squared velocity at each energy in bins of 0.005 meV, on up to eight randomly shifted k-meshes.", "BoltzTraP2 interpolated the bands from 418 k-points that symmetry leaves distinct, and misses further points near the edges by about 1 meV. The crystal's lattice planes lie up to 10.5 Å apart, so each k-point near a band edge was put on a line of 12 across the zone, at right angles to those planes. As a check, the sums were repeated with lines of half as many, and with a Fourier series that is smoother from one line to the next, each time with other random shifts. That changes the given tables of Seebeck coefficients and conductivities by 3% or less, with a coefficient's size taken as at least 86 μV/K and at most 500.", "The undoped values hang on the gap, and the coefficient above all on the assumption that electrons and holes have the same relaxation time. At 600 K they hold only for a perfect crystal, since a real one's defects can outnumber so few carriers. At 300 K so few carriers cross the gap that they aren't given.", "The remaining notes are on the crystal's structure and ground state.", "At its size, the gap in r²SCAN+rVV10 is typically 20 to 40% too narrow, by our tests, and can be under half the real one."]}, "run_times": {"this_property": ["r²SCAN single point, 2 runs (12 atoms): 24 s (48 k-points) and 40 s (144 k-points) on 4 vCPUs (Intel Xeon).", "r²SCAN single point with band energies (12 atoms, 96 k-points, bands at 100 k-points): 27 s on 16 vCPUs (Intel Xeon).", "r²SCAN single point with band energies (12 atoms, 96 k-points, bands at 8 k-points): 39 s on 4 vCPUs (Intel Xeon).", "r²SCAN+SOC single point with band energies, 3 runs (12 atoms, 80 k-points): from 63 s (bands at 34 k-points) to 99 s (bands at 132 k-points) on 16 vCPUs (Intel Xeon), summing to 4.3 min.", "r²SCAN+SOC single point with band energies (12 atoms, 80 k-points, bands at 200 k-points): 3.4 min on 16 vCPUs (Intel Xeon).", "BoltzTraP2, band interpolation and Boltzmann transport, 3 runs (12 atoms, 18 bands): from 20 s to 22 s (both of those: 418 irreducible k-points) on 4 vCPUs (AMD EPYC), summing to 63 s.", "BoltzTraP2, band interpolation and search for valleys (12 atoms, 18 bands, 224 irreducible k-points): 2 s on 4 vCPUs (AMD EPYC).", "Together these used 2.3 vCPU-hours."]}}